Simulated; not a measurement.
{"formula": "FeVSe2", "space_group": "P-4m2", "property": "phonon spectrum", "method": {"name": "harmonic phonons by finite displacements in r²SCAN+rVV10", "program": "The DFT code for the forces and phonopy 4.13 for the dynamical matrices, with our own scripts for the force constants, their interpolation and the sums", "known_error": "In our tests on crystals that r²SCAN makes magnetic metals, the highest optical frequency at Γ, without any longitudinal shift, was typically 4% from the measured one and at worst 19% (12 crystals), but it gave a stable ferromagnet (hcp Co) a large imaginary mode in two programs. Those tests had phonopy's usual interpolation, and not this one, which hasn't been tested against measurement. It's least sure for the softest sound waves, which it can make too stiff or too soft, and so for the displacements, above all in layers, chains or molecules."}, "notes": ["The force constants are from frozen waves at 6 distinct wavevectors, on a superlattice that is at least 7 Å across. The softest waves were calculated again with more k-points.", "The electrons are smeared by 0.15 eV, which weakens any anomaly that comes from the Fermi surface.", "The sums over the modes are given whether or not the crystal survives to each temperature, and leave out anharmonicity, thermal expansion, the electrons' part and the spins' part.", "The forces are those of its calculated ferrimagnetic order at 0 K.", "The k-points can move a metal's low modes far: in our tests a denser mesh raised one by half in one metal, and made a large imaginary one real in another.", "An instability that the Fermi surface causes between the calculated wavevectors could be missed, as could a weak one to a uniform strain.", "The Debye temperature is that of a Debye spectrum with the same mean frequency, and can lie far from the usual one, which rests on the sound waves.", "The remaining notes are on the crystal's structure and ground state.", "Without a U, r²SCAN+rVV10 can turn an insulating sulfide or selenide with moments into a metal, as r²SCAN did GaV₄S₈ in our tests, though most such metals had no gap in HSE06 either.", "r²SCAN+rVV10 can give a metal moments that are too large, or that the real one lacks, and can choose the wrong order.", "r²SCAN puts the magnetic metals Cr, Fe and Co too low in energy beside many of their compounds, so this crystal's energy above the hull may be too high."], "caution": "Some of these results are doubtful; see the notes after them.", "values": {"has_imaginary_modes": false, "highest_frequency_cm-1": 343, "optical_frequencies_at_gamma_cm-1": [108, 108, 206, 213, 213, 224, 286, 286, 342], "frequencies_at_zone_boundary_cm-1": {"Z": [29, 29, 47, 106, 106, 199, 213, 213, 226, 286, 286, 343], "R": [70, 74, 94, 100, 155, 157, 226, 228, 229, 287, 297, 316], "X": [79, 81, 94, 100, 151, 152, 226, 228, 229, 286, 297, 316], "M": [100, 101, 131, 131, 147, 157, 162, 162, 224, 293, 301, 301], "A": [104, 105, 130, 130, 143, 154, 162, 162, 225, 294, 301, 301]}, "dispersion_cm-1": {"(ζ, 0, 0)": {"ζ = 0": [0, 0, 0, 108, 108, 206, 213, 213, 224, 286, 286, 342], "ζ = 1/8*": [19, 37, 41, 108, 114, 194, 215, 218, 229, 284, 287, 339], "ζ = 1/4*": [41, 67, 72, 107, 125, 179, 216, 220, 238, 280, 291, 331], "ζ = 3/8*": [62, 86, 86, 103, 139, 165, 218, 226, 237, 282, 295, 322], "ζ = 1/2": [79, 81, 94, 100, 151, 152, 226, 228, 229, 286, 297, 316]}, "(ζ, ζ, 0)": {"ζ = 0": [0, 0, 0, 108, 108, 206, 213, 213, 224, 286, 286, 342], "ζ = 1/8*": [27, 45, 61, 112, 115, 190, 207, 228, 228, 283, 288, 336], "ζ = 1/4*": [58, 74, 102, 122, 126, 174, 194, 225, 231, 285, 289, 323], "ζ = 3/8*": [86, 91, 120, 133, 139, 160, 174, 191, 228, 290, 297, 310], "ζ = 1/2": [100, 101, 131, 131, 147, 157, 162, 162, 224, 293, 301, 301]}, "(0, 0, ζ)": {"ζ = 0": [0, 0, 0, 108, 108, 206, 213, 213, 224, 286, 286, 342], "ζ = 1/8*": [11, 11, 17, 108, 108, 205, 213, 213, 225, 286, 286, 342], "ζ = 1/4*": [20, 20, 32, 107, 107, 202, 213, 213, 225, 286, 286, 342], "ζ = 3/8*": [26, 26, 43, 106, 106, 200, 213, 213, 226, 285, 285, 343], "ζ = 1/2": [29, 29, 47, 106, 106, 199, 213, 213, 226, 286, 286, 343]}}, "density_of_states": {"bin_width_cm-1": 20, "percent_of_modes": [0, 2, 4, 8, 8, 10, 7, 6, 6, 5, 7, 13, 0, 0, 16, 5, 4, 0]}, "mean_frequency_cm-1": 183, "mean_frequency_by_element_cm-1": {"Fe": 192, "V": 236, "Se": 152}, "debye_temperature_of_the_mean_frequency_K": 351, "widest_gap_cm-1": 41, "branch_groups": [{"branches": 9, "range_cm-1": [0, 239], "kinetic_energy_percent": {"Se": 57, "Fe": 30, "V": 13}}, {"branches": 3, "range_cm-1": [280, 343], "kinetic_energy_percent": {"V": 62, "Se": 29}}], "zero_point_energy_meV_per_atom": 34.0, "vibrational_free_energy_meV_per_atom": {"50 K": 33, "100 K": 30, "200 K": 11, "298 K": -17, "600 K": -148, "1000 K": -380}, "vibrational_entropy_J_per_K_mol_atoms": {"50 K": 3.6, "100 K": 10.9, "200 K": 23.6, "298 K": 32.5, "600 K": 49.2, "1000 K": 61.8}, "isochoric_heat_capacity_J_per_K_mol_atoms": {"50 K": 6.8, "100 K": 14.7, "200 K": 21.2, "298 K": 23.1, "600 K": 24.5, "1000 K": 24.8}, "isochoric_specific_heat_at_298_K_J_per_g_K": 0.349, "mean_on_site_force_constant_N_per_m": {"Fe": 136, "V": 192, "Se": 136}, "rms_displacement_along_one_axis_at_298_K_Å": {"Fe": 0.099, "V": 0.096, "Se": 0.103}, "rms_displacement_along_one_axis_at_0_K_Å": {"Fe": 0.045, "V": 0.044, "Se": 0.044}, "rms_displacement_by_axis_at_298_K_Å": {"Fe": {"c": 0.119, "perpendicular to c": 0.087}, "V": {"c": 0.112, "perpendicular to c": 0.087}, "Se": {"c": 0.109, "perpendicular to c": 0.1}}}, "structure": {"cell": {"a": 3.73, "c": 5.943}, "sites": [["Fe", "1a", 0, 0, 0], ["V", "1b", 0.5, 0.5, 0], ["Se", "2g", 0, 0.5, 0.2695]], "relaxed_in": "r²SCAN+rVV10", "starting_structure": "a calculated one from the Alexandria database"}, "ground_state": {"method": "r²SCAN+rVV10", "program": "dft", "energy_above_hull_meV_per_atom": 126, "magnetic_order": "ferrimagnetic", "kind_of_order_is_decided_in_this_method": false}, "notes_on_the_results": {"notes": ["For the interpolation, each force constant is shared among its pair's periodic images, with weights that fall as the seventh power of their distance, and the shares are then adjusted to meet Born and Huang's conditions of rotational invariance and zero stress. That leaves the modes at the superlattice's own wavevectors as they were calculated.", "The zone's boundary is listed only where a wave doubles the cell. The softest mode there has 59% of its kinetic energy on Se, 22% on Fe and 19% on V, and moves the atoms mostly perpendicular to c.", "The displacements are rough, since they rest on long waves that slide layers, chains or molecules past one another.", "The dispersion's lines are in the reciprocal axes of the conventional cell, and run from Γ up to the wave that doubles the primitive cell. A point with * is interpolated, which is least sure for the lowest branches, and can make a real mode imaginary, or an imaginary one real. On a superlattice under 10 Å across, a low mode with * can be off by half or more, as one was in our test of HfVGe.", "The remaining notes are on the crystal's structure and ground state.", "The magnetic order is undecided, since the lowest states are too close to rank with confidence."]}, "run_times": {"this_property": ["r²SCAN+rVV10 single point (4 atoms, 1,728 k-points, spin-polarised): 47 s on 4 vCPUs (AMD EPYC).", "r²SCAN+rVV10 single point, 27 runs (spin-polarised): from 30 s (4 atoms, 4,000 k-points) to 3.6 min (8 atoms, 2,000 k-points) on 16 vCPUs, summing to 42 min.", "phonopy, phonon spectrum and thermal properties from given force constants (4 atoms): 1 s on 4 vCPUs (AMD EPYC).", "phonopy, phonon spectrum and thermal properties from given force constants (4 atoms): 1 s on 1 vCPU (Intel Xeon).", "phonopy, phonon density of states from given force constants (4 atoms): 1 s on 1 vCPU (Intel Xeon).", "phonopy, phonon dispersion from given force constants (4 atoms): 1 s on 1 vCPU (Intel Xeon).", "Together these used 11 vCPU-hours."]}}